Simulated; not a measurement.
{"formula": "InPS4", "space_group": "C2/m", "property": "refractive index and optical absorption", "method": {"name": "r²SCAN+rVV10 by independent particles, moved to HSE06's gap, without excitons, local fields, phonons or spin–orbit coupling", "program": "dft", "known_error": "In our tests on 54 crystals with direct gaps over 1.2 eV, it missed the refractive index measured below the gap by 3% on average, while Abbe numbers were about a quarter too high, and absorption near the edge was often only half the measured."}, "notes": ["Local fields would lower the index and the absorption most for light polarised perpendicular to its layers. In our tests on four layered semiconductors, that index less the one within the layers was 0.2 to 0.6 too high, so a large birefringence may be half the real one, and a small one many times too small or of the wrong sign.", "The onsets share the error of HSE06's gap. In our tests on 150 semiconductors to which it gave 1 to 4 eV, HSE06 missed the measured gap by 0.3 eV on average, and was up to about 1 eV too narrow in ionic ones.", "Coordinates of k are in the reciprocal axes of the conventional cell.", "The remaining notes are on the crystal's structure and ground state.", "The gap in r²SCAN+rVV10 is typically 20 to 30% too narrow, by our tests."], "caution": "The crystal's structure or ground state is in some doubt; see the notes after the results.", "structure": {"cell": {"a": 11.18, "b": 8.024, "c": 6.104, "beta": 93.38}, "sites": [["In", "4g", 0, 0.2462, 0], ["P", "4i", 0.2004, 0, 0.829], ["S", "4i", 0.1488, 0, 0.1489], ["S", "4i", 0.3855, 0, 0.7899], ["S", "8j", 0.1366, 0.2129, 0.6838]], "relaxed_in": "r²SCAN+rVV10", "starting_structure": "a calculated one from the Open Quantum Materials Database"}, "values": {"refractive_index_at_long_wavelengths": 2.44, "electronic_permittivity": 5.96, "refractive_index_at_589_nm": 2.6, "refractive_index_at_589_nm_by_polarisation": {"nearly perpendicular to the ab plane": 2.44, "along b": 2.64, "at 8° from a": 2.7}, "birefringence_at_long_wavelengths": 0.205, "birefringence_at_589_nm": 0.259, "abbe_number": null, "onset_of_direct_absorption_at_1_per_μm_eV": 2.74, "onset_above_band_gap_eV": 0.42, "onset_of_direct_absorption_at_10_per_μm_eV": 3.39, "direct_absorption_at_589_nm_per_μm": 0, "efficiency_of_an_ideal_solar_cell_0.5_μm_thick_by_direct_absorption_percent": 7.3}, "measured": ["Measured on InPS4 (I-4): refractive index 2.3784 (at 577 nm, in the basal plane).", "Measured on InPS4 (I-4): refractive index 2.3495 (at 643.8 nm, in the basal plane).", "Measured on InPS4 (I-4): refractive index 2.5125 (at 508.6 nm, along c)."], "ground_state": {"method": "r²SCAN+rVV10", "program": "dft", "energy_above_hull_meV_per_atom": 13, "magnetic_order": "none"}, "notes_on_the_results": {"notes": ["Every transition is moved up by 0.59 eV, which makes the least direct gap 2.54 eV, as in HSE06. The band gap in HSE06 is 2.32 eV, and without phonons nothing is absorbed between the two.", "The transition across r²SCAN+rVV10's least direct gap, at a point near k = (0.04, 0, 0.02), is weak: its Kane energy 2|p|²/m is 0.04 eV, as a mean over polarisations. The first transition at that point whose mean Kane energy is 1 eV or more lies 0.44 eV higher.", "Some polarisation reaches 1 per μm at 2.62 eV, and at 3.04 eV all of them do, a spread of 0.41 eV. The first polarisation lies along b and the last at 17° from c, 90° apart. In between, the strongest absorption falls back to 1.6 per μm, at 2.70 eV.", "Up to 10 eV, the mean ε₂, smoothed by 0.1 eV, has peaks of 7.7 at 6.4 eV and 8.8 at 8.4 eV.", "The mean index rises by 0.1574 from 656 to 486 nm, for an Abbe number of 10.1, which doesn't count, since the crystal absorbs at or near those wavelengths.", "Sunlight (AM1.5G) offers 8.6 mA/cm² above the band gap of 2.32 eV, of which a film 500 nm thick on a mirror, with no reflection at its front, absorbs 4.0 by direct transitions. With only the radiative loss of a perfect absorber with that gap, a film's efficiency would be 7.3%.", "The remaining notes are on the crystal's structure and ground state.", "Another structure of this formula, a measured one (COD 2106498) in space group I-4, lies 12 meV per atom below the crystal."]}, "run_times": {"this_property": ["HSE06 single point with band energies (12 atoms, 36 k-points, bands at 6 k-points): 21 s on 16 vCPUs (AMD EPYC).", "r²SCAN+rVV10 single point with independent-particle optics, 2 runs (12 atoms, 72 k-points): 23 s (1 k-point for the optics, 21 empty bands) and 2.6 min (52 empty bands, k·p interpolation between the k-points) on 4 vCPUs (AMD EPYC).", "Together these used 18 vCPU-minutes."]}}